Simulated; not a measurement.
{"formula": "Ba6Ag5Sn", "space_group": "Immm", "property": "plasma frequency and Fermi velocity", "method": {"name": "r²SCAN", "program": "The DFT code and BoltzTraP2 26.3.1", "known_error": "In our tests on 28 metals, its plasma frequencies missed the measured ones by 13% in the median and were mostly too high, most of all in the magnets Fe and FeSn, at 1.7 and 2.6 times the measured."}, "notes": ["BoltzTraP2 interpolated the bands from 1634 irreducible k-points. The sums over the Fermi surface are at 300 K, without spin–orbit coupling. The plasma frequency is Drude's, unscreened. All electrons are taken to have one mean free path λ, which isn't calculated. Correlations that make electrons heavier are left out."], "values": {"plasma_frequency_eV": 2.76, "rms_fermi_velocity_1e5_m_per_s": 3.69, "resistivity_times_mean_free_path_1e-16_ohm_m2": 25.6, "lowest_plasma_frequency_eV": 2.44, "highest_plasma_frequency_eV": 3.06, "resistivity_times_mean_free_path_along_best_axis_1e-16_ohm_m2": 21.5, "resistivity_times_mean_free_path_along_worst_axis_1e-16_ohm_m2": 32.9}, "structure": {"cell": {"a": 5.782, "b": 8.304, "c": 17.448}, "sites": [["Ba", "4g", 0, 0.2469, 0], ["Ba", "8l", 0, 0.2497, 0.3334], ["Ag", "2b", 0, 0.5, 0.5], ["Ag", "4i", 0, 0, 0.1669], ["Ag", "4j", 0.5, 0, 0.3347], ["Sn", "2c", 0.5, 0.5, 0]], "relaxed_in": "r²SCAN", "starting_structure": "a calculated one from the Alexandria database"}, "ground_state": {"method": "r²SCAN", "program": "dft", "energy_above_hull_meV_per_atom": 67, "magnetic_order": "none"}, "notes_on_the_results": {"notes": ["The plasma frequency is 3.06 eV along a, 2.74 along b and 2.44 along c, with a root mean square of 2.76. On their own k-mesh, these sums have 0.75 states per eV and atom at the Fermi level.", "The resistivity times λ is 21.5 × 10⁻¹⁶ Ω m² along a, 24.8 along b and 32.9 along c, with a harmonic mean of 25.6."]}, "run_times": {"this_property": ["r²SCAN single point with band energies, 10 runs (12 atoms, 120 k-points): from 18 s (bands at 93 k-points) to 57 s (bands at 320 k-points) on 16 vCPUs, summing to 6.6 min.", "BoltzTraP2, band interpolation and Boltzmann transport, 5 runs (12 atoms, 6 bands): from 2 s (40 irreducible k-points) to 12 s (1,634 irreducible k-points) on 4 vCPUs (Intel Xeon), summing to 23 s.", "Together these used 1.8 vCPU-hours."]}}